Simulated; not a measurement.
{"material": "amorphous Si₈₆Y₁₄ oxynitride with 72% N", "nominal_atomic_percent": {"N": 42.24, "O": 16.43, "Si": 35.55, "Y": 5.79}, "how_its_cells_were_made": "The learned potential PET-MAD-S 1.6 cooled 6 melts of about 103 atoms (starting temperature 3500 to 4200 K) at 77 to 93 K/ps, with its pressure corrected to DFT's, to 45% of their starting temperature, and then to 300 K in a few ps. VASP, in r²SCAN+rVV10 without spin, then relaxed each glass's atoms and volume at 0 K. Springs kept the hot anions from pairing. So fast a quench leaves more disorder than a real glass has, and the composition may really crystallise or unmix.", "cell": "Number 2 of 6. One cell's values scatter about the glass's.", "atoms_in_the_cell": {"N": 44, "O": 17, "Si": 37, "Y": 6}, "structure": {"method": "A learned potential's quench, last relaxed in r²SCAN+rVV10 by our DFT code.", "cubic_cell_side_angstrom": 10.732, "positions_angstrom": {"N": [[9.83, 0.74, 10.26], [8.62, 3.1, 10.66], [4.99, 3.62, 3.82], [1.82, 1.63, 1.04], [4.34, 10.33, 0.99], [10.18, 6.52, 7.09], [4.25, 7.64, 1.67], [9.37, 5.89, 0.95], [4.7, 4.72, 7.78], [8.48, 7.75, 2.81], [2.14, 7.64, 6.0], [6.89, 7.04, 0.35], [8.57, 7.69, 8.67], [3.15, 4.25, 10.01], [6.74, 2.97, 2.1], [0.82, 8.49, 8.56], [5.8, 7.53, 7.42], [10.15, 0.82, 5.27], [7.84, 2.94, 5.55], [1.71, 1.96, 6.46], [9.68, 2.17, 7.77], [4.68, 6.21, 5.64], [10.68, 9.01, 3.65], [2.2, 0.04, 9.93], [0.47, 4.55, 0.17], [6.09, 9.18, 9.63], [7.44, 5.37, 7.03], [5.81, 3.21, 10.14], [3.48, 8.86, 8.35], [4.97, 5.02, 1.26], [2.6, 8.79, 3.44], [1.6, 0.68, 3.62], [6.97, 5.78, 2.75], [0.23, 5.41, 3.13], [0.99, 4.21, 8.07], [1.76, 5.03, 5.59], [2.83, 6.04, 3.65], [7.34, 1.93, 8.43], [4.37, 9.27, 5.46], [4.66, 0.94, 9.6], [4.52, 6.77, 9.79], [6.48, 8.02, 4.59], [1.13, 2.23, 9.3], [7.1, 0.76, 0.33]], "O": [[9.1, 5.03, 9.07], [9.67, 9.0, 6.48], [1.12, 9.71, 1.34], [1.59, 6.87, 1.37], [4.21, 2.39, 1.37], [4.78, 2.05, 7.35], [2.48, 6.32, 8.25], [10.4, 2.38, 2.64], [2.04, 3.3, 3.36], [8.29, 10.01, 4.31], [10.01, 4.32, 5.99], [9.0, 10.59, 2.07], [5.42, 0.82, 3.41], [1.86, 10.2, 5.9], [8.47, 5.88, 4.79], [7.91, 0.33, 6.53], [8.52, 9.14, 0.11]], "Si": [[2.19, 7.88, 7.77], [7.98, 6.6, 1.59], [1.62, 4.8, 3.81], [8.66, 6.12, 7.99], [3.74, 5.48, 8.92], [9.48, 4.58, 10.57], [9.1, 10.34, 5.73], [8.37, 4.52, 5.81], [7.44, 6.89, 3.94], [5.17, 6.63, 0.65], [5.89, 4.5, 2.63], [8.16, 1.91, 6.9], [5.66, 2.14, 8.77], [2.86, 7.26, 2.5], [5.25, 2.26, 2.8], [3.31, 0.83, 0.36], [5.72, 5.83, 7.05], [8.65, 10.7, 0.47], [5.35, 7.95, 5.79], [0.63, 2.54, 7.69], [2.76, 9.03, 5.18], [1.08, 0.84, 5.29], [7.51, 8.23, 9.95], [5.6, 10.59, 10.56], [8.91, 1.98, 9.3], [1.25, 2.03, 2.6], [4.44, 3.72, 0.3], [0.86, 0.99, 10.43], [3.01, 6.27, 5.34], [0.31, 5.71, 1.47], [10.09, 8.12, 7.85], [4.96, 8.16, 8.76], [7.06, 2.58, 0.45], [0.47, 5.11, 6.81], [1.26, 9.81, 2.93], [9.14, 9.3, 3.1], [1.49, 3.86, 9.7]], "Y": [[2.38, 8.69, 10.6], [5.01, 9.45, 3.14], [8.69, 1.76, 3.66], [10.49, 7.06, 4.66], [3.12, 0.39, 7.91], [3.91, 3.4, 5.92]]}}, "density": {"method": "The volume that VASP's r²SCAN+rVV10 gave after the learned potential's quench.", "known_error": "It was 4% from the measured density (root mean square) in 45 oxide glasses and dense films.", "g_per_cm3": 3.31}, "thermal_conductivity": {"method": "Calculated by the harmonic theory of Allen and Feldman, in r²SCAN+rVV10 without spin, by our plane-wave PAW DFT code. That relaxed the cell's atoms again at its volume, to 0.003 eV/Å, and found its force constants by perturbation theory, at 500 eV and Γ. They were interpolated to 4×4×4 wavevectors, with the long-ranged forces of the Born charges. A mode's diffusivity sums its couplings to the others by the heat flux, and we gave that sum's delta function a Gaussian's standard deviation of 1.6 meV, which is four spacings of the lower half of the modes. The modes have Bose–Einstein statistics, and the structure is frozen at every temperature. Anharmonicity, the long free paths of sound waves, any electrons' heat and a film's interfaces are left out.", "known_error": "It usually reads low, and it failed its check on films. For about 55 bulk oxide glasses at room temperature, it gave a median 0.8 of the measured value, and 0.65 to 1.1 for eight in ten. About a quarter of those were measured as diffusivities, which we multiplied by our own heat capacities. For 19 oxide and nitride films the median was 0.8 too, but that range was 0.5 to 1.6, and it predicted the changes between one laboratory's films no better than assuming none. In–Zn and In–Ga–Zn oxides read 0.45 to 0.75, and no oxide of Hf or Zr could be checked. Other temperatures are nearly unchecked, and the cold values can be much lower still, as Si₃N₄'s was at 100 K.", "at_300_k_w_per_m_k": 1.09, "along_x_y_and_z_at_300_k_w_per_m_k": [1.1, 1.07, 1.1], "by_temperature_w_per_m_k": {"100 K": 0.427, "150 K": 0.667, "200 K": 0.85, "250 K": 0.987, "300 K": 1.09, "400 K": 1.23, "500 K": 1.31, "600 K": 1.36}}, "dielectric_response": {"method": "Perturbation theory in r²SCAN+rVV10 by our DFT code, on a shifted 2×2×2 mesh, with the ions' part from the harmonic modes at Γ. One soft mode can dominate that part in a cell.", "known_error": "These weren't themselves checked against measurements. In 356 oxide cells both constants were a median 2% above those of a method in VASP, whose static constant erred by about 25% against measured oxides. That one was 1.6 to 1.8 times too high for five of nine films with much La or Zr, and only 0.4 to 0.6 of the four highest measured constants, those of Nb₂O₅, SrTa₂O₆, LaLuO₃ and a bismuth borate.", "electronic_dielectric_constant": 3.83, "static_dielectric_constant": 9.79, "mean_born_charges_e": {"N": -2.4, "O": -2.08, "Si": 3.22, "Y": 3.69}}, "run_times": ["r²SCAN+rVV10 relaxation, perturbation theory with a field and Allen–Feldman sums in our DFT code (104 atoms): 427 s on 16 vCPUs (AMD EPYC)."]}